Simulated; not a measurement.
{"formula": "Y2Ni9Ga", "space_group": "Cmmm", "property": "magnetic ground state among collinear orders", "method": {"name": "r²SCAN", "program": "dft", "known_error": "On metals of V to Ni other than oxides and halides in our tests, it told rightly whether a magnet has a net moment or is an antiferromagnet in 82 of 96, made strong magnets' net moments 14% too large on average, and gave moments to 13 of 22 that have no magnetic order. Its competing phases and elements may have used any of our builds. Put on one zero, their energies agreed within 0.13 meV per atom in nine of ten, but about one magnetic run in fifty ended in another state."}, "notes": ["The moments are spins alone, and a site's is that within a sphere whose radius is about 0.4 of its atom's shortest bond.", "A label such as Ni1 counts that element's sites, in the structure's order.", "Moments that are too large can reverse the polarisation's sign, as they do in iron.", "In our tests r²SCAN made most magnetic metals' net moments too large, a few by over half. A weak moment can be several times too large, and even a large one may not be real."], "caution": "Some of these results are doubtful; see the notes after them.", "values": {"magnetic_order": "ferromagnetic", "kind_of_order_is_decided_in_this_method": true, "net_moment_μB_per_formula_unit": 1.88, "magnetisation_T": 0.14, "site_moments_μB": {"Y": -0.04, "Ni1": 0.45, "Ni2": 0.38, "Ni3": 0.18, "Ni4": 0.2}, "spin_polarisation_at_fermi_level_percent": -46, "list_of_orders": [{"order": "parallel spins", "energy_meV_per_magnetic_atom": 0}, {"order": "no moments", "energy_meV_per_magnetic_atom": 17.0}]}, "structure": {"cell": {"a": 4.883, "b": 8.389, "c": 7.909}, "sites": [["Y", "4k", 0, 0, 0.2375], ["Ni", "2b", 0.5, 0, 0], ["Ni", "4e", 0.25, 0.25, 0], ["Ni", "4f", 0.25, 0.25, 0.5], ["Ni", "8n", 0, 0.3312, 0.2483], ["Ga", "2c", 0.5, 0, 0.5]], "relaxed_in": "r²SCAN", "starting_structure": "a calculated one, made by putting other elements into a structure from the Materials Project or the Crystallography Open Database and relaxing it with the learned potential PET-OMat"}, "ground_state": {"method": "r²SCAN", "program": "dft", "energy_above_hull_meV_per_atom": 4}, "notes_on_the_results": {"notes": ["By their coarse meshes of k-points, the list's energies can be several meV off.", "The polarisation is averaged over about 0.1 eV, and is negative since it favours the minority spin.", "DFT often gives a metal weak moments that the real one lacks, so this one's may not be real.", "This is the lowest state found from 11 collinear starts. The list's distances and energies, per magnetic atom, are from rougher runs with fewer k-points, on the structure relaxed from parallel spins. With the two compared states relaxed and with the full k-points, the best other state lies 14.0 meV per magnetic atom higher. The atoms that count as magnetic here are 1/3 of the Ni."]}}